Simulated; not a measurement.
{"formula": "SrPtSbO6", "space_group": "P312", "property": "magnetic ordering temperature, exchange couplings and magnons", "method": {"name": "r²SCAN linear response, with a classical Monte Carlo", "program": "The DFT code and UppASD 6.0.2"}, "notes": ["These values belong to the calculated collinear order, which may well not be the real one, and another order would have others.", "The spins are turned slightly, with all the electrons free to relax, and the energy is mapped on E = −Σ J e·e over pairs of unit vectors, so a positive J favours parallel spins.", "The Curie–Weiss temperature is much rougher than an ordering temperature, and can have the wrong sign where couplings compete.", "A coupling's neighbours are the number of such pairs that an atom of its first site has, on average.", "The values leave out spin–orbit coupling.", "The remaining notes are on the crystal's structure and ground state.", "Without a U, r²SCAN can turn an insulating oxide or halide with moments into a metal.", "r²SCAN can give a metal moments that are too large, or that the real one lacks, and can choose the wrong order."], "caution": "Some of these results are doubtful; see the notes after them.", "structure": {"cell": {"a": 5.263, "c": 5.395}, "sites": [["Sr", "1a", 0, 0, 0], ["Pt", "1d", "1/3", "2/3", 0.5], ["Sb", "1f", "2/3", "1/3", 0.5], ["O", "6l", 0.0024, 0.3713, 0.2982]], "relaxed_in": "r²SCAN", "starting_structure": "a calculated one from the Alexandria database"}, "values": {"curie_temperature_K": 135, "mean_field_temperature_K": 197, "curie_weiss_temperature_K": 197, "model_keeps_the_order": true, "magnon_bandwidth_meV": 168, "spin_wave_stiffness_meV_Å2": 374, "exchange_stiffness_pJ_per_m": 1.2, "mean_spins_with_what_they_induce_μB": {"Pt": 1.0}, "chief_couplings": [{"pair": "Pt–Pt", "distance_Å": 5.26, "neighbours": 6, "J_meV": 8.1}, {"pair": "Pt–Pt", "distance_Å": 5.39, "neighbours": 2, "J_meV": 1.1}, {"pair": "Pt–Pt", "distance_Å": 7.54, "neighbours": 6, "J_meV": 0.7}, {"pair": "Pt–Pt", "distance_Å": 7.54, "neighbours": 6, "J_meV": 0.0}, {"pair": "Pt–Pt", "distance_Å": 9.12, "neighbours": 6, "J_meV": -0.7}]}, "ground_state": {"method": "r²SCAN", "program": "dft", "energy_above_hull_meV_per_atom": 51, "magnetic_order": "ferromagnetic"}, "notes_on_the_results": {"notes": ["An oxide or a halide without a gap is often a false metal, whose couplings can be far from the real crystal's.", "In this calculation it is a metal. The moment on O (0.10 μB) counts as induced, and not as a spin. Induced moments are by Hirshfeld's partitioning.", "All of one atom's couplings add up to: Pt +50.9 meV. The model fades them out between 12 and 24 Å, and each sum is of the faded ones, though the chief couplings are given whole.", "In the model this order is stable against every small turn, so no spiral, canting or other order lies lower.", "Moments this small change their size as they turn, which the model leaves out, so the temperatures may be wrong by a factor of two or more.", "The magnons are from linear spin-wave theory without anisotropy. Their stiffness is the geometric mean of three principal values that run from 160 to 580 meV Å². The higher magnons would be broadened by the electrons' spin flips. The model holds these small moments at a fixed size, so its magnons may be far off.", "The response is on a k-mesh of 900 points, with a smearing of 0.1 eV.", "A metal's distant couplings converge slowly. In our test on 142 metals of up to 16 atoms, by the force theorem, a k-mesh 1.5 times as fine, with the couplings faded out by 36 Å, changed the mean-field temperature by a median 1%. It changed those stiffnesses and magnon speeds that we would give as values by a median 3%, and one in ten by over 14%, and it reversed the order's stability against small turns in 9 of the metals.", "The remaining notes are on the crystal's structure and ground state.", "The Pt ions lie on a symmetry axis and, by a rough count from the net moment, may have their d level partly filled. Uniform strains that split it led to no clearly lower state, but no run started from a Jahn–Teller distortion that alternates from ion to ion. So r²SCAN could have missed a gap that needs such a distortion, or an order of the orbitals or charges."]}, "run_times": {"this_property": ["r²SCAN single point (9 atoms, 5×5×5 k-mesh, spin-polarised, light settings): 20 s on 4 vCPUs (AMD EPYC).", "r²SCAN single point with exchange couplings (9 atoms, 900 k-points, spin-polarised): 4.4 min on 8 vCPUs (Intel Xeon).", "UppASD, classical Heisenberg Monte Carlo temperature scan with the model's ground state and spin waves (1 spin and 220 couplings per cell, supercells of some thousands of spins): 2.8 min on 2 vCPUs (AMD EPYC).", "Together these used 42 vCPU-minutes."]}}